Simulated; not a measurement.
{"formula": "AgCu3V4O12", "space_group": "Im-3", "property": "optical response and colour of a metal", "method": {"name": "r²SCAN", "program": "dft", "known_error": "In our tests on 21 metals, its reflectance near 633 nm missed the measured one by 4 percentage points in the median, but by 19 to 28 in copper, TiN and AuAl₂, and in an earlier test by 38 in VN."}, "notes": ["The spectrum is that of independent particles, without local fields or spin–orbit coupling. The free electrons' damping isn't calculated, but taken as 0.1 eV. The transitions between bands are smeared by 0.1 eV, and their lifetimes, which would smooth peaks and dips, are left out.", "A reflectance is a flat surface's at normal incidence, and the colour is that of its mirror reflection in daylight. They and ε are means over polarisations. The film is free-standing and has that mean ε, and the sunlight is AM1.5G. The sphere is far smaller than the wavelength, and a value for a range is a mean over photon energy.", "These are the figures of the magnetic order that is given, and can change much with that order. The plasma energy and colour can be far off if the moments are false.", "The lowest plasmon is taken as the first energy at which ε₁ rises through zero with an ε₂ under 2, or under 5 if that zero is sharp.", "The remaining notes are on the crystal's structure and ground state.", "The measured crystal that matches it was made under high pressure, and may be only metastable at normal pressure.", "r²SCAN binds monovalent Cu in oxides too weakly against divalent Cu and the metal, by about 0.1 eV for each Cu atom in our test against measurement. So it makes Cu₂O unstable against CuO and Cu, though the real one is stable.", "Without a U, r²SCAN can turn an insulating oxide or halide with moments into a metal.", "r²SCAN can give a metal moments that are too large, or that the real one lacks, and can choose the wrong order."], "structure": {"cell": {"a": 7.252}, "sites": [["Ag", "2a", 0, 0, 0], ["Cu", "6b", 0, 0.5, 0.5], ["V", "8c", 0.25, 0.25, 0.25], ["O", "24g", 0, 0.1875, 0.3053]], "relaxed_in": "r²SCAN", "starting_structure": "a measured one from the Crystallography Open Database"}, "values": {"unscreened_plasma_energy_of_free_electrons_eV": 2.16, "lowest_plasmon_eV": null, "interband_onset_eV": null, "reflectance_percent": {"450 nm": 28, "550 nm": 30, "633 nm": 34, "650 nm": 34}, "permittivity_at_633_nm": {"ε1": 4.8, "ε2": 8.7}, "interband_ε2": {"0.5 eV": 27, "0.75 eV": 12, "1 eV": 10, "1.25 eV": 6.6, "1.5 eV": 7.0, "2 eV": 8.5, "3 eV": 5.9, "5 eV": 6.0}, "colour_CIELAB": {"L*": 62, "a*": 2, "b*": 4, "C*": 4}, "sunlight_absorbed_by_an_opaque_piece_percent": 66, "daylight_through_a_10_nm_film_percent": 50, "absorption_of_a_small_sphere_in_water_um2_per_um3": {"400 to 700 nm": 16, "700 to 1350 nm": 8.9}, "mean_interband_ε2_from_800_to_2500_nm": 11}, "ground_state": {"method": "r²SCAN", "program": "dft", "energy_above_hull_meV_per_atom": 63, "magnetic_order": "ferrimagnetic"}, "notes_on_the_results": {"notes": ["The mean ε₁ first rises through zero at 0.84 eV, but with an ε₂ of 13 that is too damped to count as a plasmon. The mean ε has no plasmon up to 24 eV.", "Up to 8 eV, the mean ε₂ of the transitions between bands has a local peak of 8.7 at 1.8 eV. It is already over 1 at 0.3 eV, the lowest energy that is looked at, so no onset is given.", "Between 0.5 and 5 eV, a small sphere of it in water absorbs with its most prominent peak at 1.12 eV, where its cross-section for each volume is 11 μm² per μm³ and ε is 1.6 + 8.1i. By 5 eV that cross-section has risen further, to 49. The sphere's plasmon needs ε₁ near −3.5 and a small ε₂."]}, "run_times": {"this_property": ["r²SCAN single point with independent-particle optics (20 atoms, 8×8×8 k-mesh, 86 empty bands, spin-polarised): 11 min on 16 vCPUs (AMD EPYC)."]}}